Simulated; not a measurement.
{"formula": "ScTiPt2Cu2Al2", "space_group": "P-4m2", "property": "electric field gradients and quadrupole couplings", "method": {"name": "r²SCAN", "program": "dft", "known_error": "These runs use's own PAW data, which differ from the ground state's."}, "notes": ["The gradients are for atoms at rest. Vzz is the tensor's principal value of largest size. A coupling is the size of eQVzz/h, for the isotope's tabulated quadrupole moment Q (Stone, IAEA, INDC(NDS)-0833, 2021). A site's number counts its element's sites in the structure's order.", "Spin–orbit coupling is left out, which can move the gradients at and beside Pt. In our tests it moved some heavy elements' by next to nothing, and Bi's in Bi₂Se₃ by over half.", "We haven't compared a gradient at Pt with measurement, so the known error doesn't cover it."], "caution": "Some of these results are doubtful; see the notes after them.", "structure": {"cell": {"a": 4.373, "c": 6.208}, "sites": [["Sc", "1a", 0, 0, 0], ["Ti", "1c", 0.5, 0.5, 0.5], ["Pt", "2g", 0, 0.5, 0.2665], ["Cu", "2g", 0, 0.5, 0.7345], ["Al", "1b", 0.5, 0.5, 0], ["Al", "1d", 0, 0, 0.5]], "relaxed_in": "r²SCAN", "starting_structure": "a calculated one from the Open Quantum Materials Database"}, "values": {"sites": {"Sc": {"Vzz_1e21_V_per_m2": -0.45, "asymmetry": 0.0, "isotope": "45Sc", "quadrupole_coupling_size_MHz": 2.39, "highest_NQR_line_MHz": 0.512}, "Ti": {"Vzz_1e21_V_per_m2": 0.48, "asymmetry": 0.0, "isotope": "49Ti", "quadrupole_coupling_size_MHz": 2.86, "highest_NQR_line_MHz": 0.613}, "Pt": {"Vzz_1e21_V_per_m2": 2.4, "asymmetry": 0.22, "Vzz_axis": "at right angles to c"}, "Cu": {"Vzz_1e21_V_per_m2": -0.55, "asymmetry": 0.99, "isotope": "63Cu", "quadrupole_coupling_size_MHz": 2.93, "highest_NQR_line_MHz": 1.69}, "Al1": {"Vzz_1e21_V_per_m2": -0.15, "asymmetry": 0.0, "isotope": "27Al", "quadrupole_coupling_size_MHz": 0.539, "highest_NQR_line_MHz": 0.162}, "Al2": {"Vzz_1e21_V_per_m2": 0.23, "asymmetry": 0.0, "isotope": "27Al", "quadrupole_coupling_size_MHz": 0.813, "highest_NQR_line_MHz": 0.244}}}, "ground_state": {"method": "r²SCAN", "program": "dft", "energy_above_hull_meV_per_atom": 29, "magnetic_order": "none"}, "notes_on_the_results": {"notes": ["At Pt, a coarser mesh of k-points changes the gradient by 6%.", "By Löwdin's projections in the DFT code, Pt's d orbitals hold 8.98 electrons, and dxy + dx²−y² − (dxz + dyz)/2 − dz² is −0.03, with z along the axis of Vzz. These counts move charge from anions to cations, so they compare only between sites with like neighbours, and to about 0.03 electron. A positive imbalance makes Vzz more positive, but uneven p orbitals, which aren't counted, often outweigh it.", "The gradient at Pt is what is left of large parts that cancel.", "At Sc, Ti, Cu, Al1 and Al2, a coarser mesh of k-points may change the gradient by up to a quarter, or by 0.04 × 10²¹ V/m² where it is small.", "Where the asymmetry is near 1, Vzz's sign and axis say little."]}, "run_times": {"this_property": ["r²SCAN single point with electric field gradients (8 atoms, 3,380 k-points): 62 s on 4 vCPUs (Intel Xeon).", "r²SCAN single point with electric field gradients on a coarser k-mesh as a check (8 atoms, 1,620 k-points): 74 s on 4 vCPUs (Intel Xeon).", "r²SCAN single point (8 atoms, 720 k-points): 25 s on 4 vCPUs (AMD EPYC).", "Together these used 11 vCPU-minutes."]}}